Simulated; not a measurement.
{"formula": "Mg2Si", "space_group": "Fm-3m", "property": "the elastic constants, and the bulk, shear and Young's moduli", "method": {"name": "small strains, starting from the crystal as relaxed in revPBE+D3", "program": "our DFT code", "run_in": "revPBE+D3", "as_run": ["Our DFT code strained the relaxed crystal, in revPBE+D3."], "in_general": "The cell is strained slightly along each independent direction, its atoms are relaxed, and the elastic constants are read from the stresses, in the ground state's own method and magnetic order. The moduli are Hill's means for a dense polycrystal at 0 K. They say how a perfect crystal gives at first, and nothing of when it yields or breaks. Our DFT code, VASP or ABINIT gives the forces and stresses, and our own scripts fit the constants to them. Outside our DFT code they also relax the atoms, and they correct VASP's stress for its cutoff."}, "notes": ["Our DFT code strained the relaxed crystal, in revPBE+D3."], "values": {"bulk_modulus_in_GPa": 61, "shear_modulus_in_GPa": 52, "Young's_modulus_in_GPa": 121}, "structure": {"cell": {"a": 6.232}, "sites": [["Mg", "8c", 0.25, 0.25, 0.25], ["Si", "4a", 0, 0, 0]], "relaxed_in": "revPBE+D3", "starting_structure": "a measured one from the Crystallography Open Database"}, "notes_on_the_results": {"notes": ["Elastic constants in GPa (atoms relaxed under strains of about 1%): C₁₁ = 129, C₁₂ = 27.0, C₄₄ = 52.0.", "A polycrystal, by Hill's mean: bulk modulus 60.9 GPa, shear modulus 51.6 GPa, Young's modulus 121 GPa, Poisson's ratio 0.17."]}, "run_times": {"this_calculation": ["Our DFT code, revPBE+D3 relaxation in a fixed cell for the elastic constants, 2 runs (3 atoms, 17×17×17 k-mesh, 3 steps): 5 to 6 s each on 16 vCPUs (Intel Xeon)."]}}